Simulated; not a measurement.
{"formula": "YTiCo11", "space_group": "Imm2", "property": "electric field gradients and quadrupole couplings", "method": {"name": "r²SCAN", "program": "dft", "known_error": "In our tests on 74 crystals, none a known magnet or with a U, 83 quadrupole couplings lay typically 10% from the measured ones, but small ones can be far off, and in four salts with nearly degenerate d orbitals Fe's Mössbauer splittings were mostly 1.6 to 3 times too large."}, "notes": ["The gradients are for atoms at rest. Vzz is the tensor's principal value of largest size. A coupling is the size of eQVzz/h, for the isotope's tabulated quadrupole moment Q (Stone, IAEA, INDC(NDS)-0833, 2021). A site's number counts its element's sites in the structure's order.", "The gradients are those of the magnetic state, whose order, uneven filling of the orbitals or slight distortion can give a site a gradient or an asymmetry that the structure's symmetry forbids. Where it makes a site's atoms differ, the largest is given. An NQR line leaves out the hyperfine field of that order, which would split it.", "The remaining notes are on the crystal's structure and ground state.", "r²SCAN puts the magnetic metals Cr, Fe and Co too low in energy beside many of their compounds, so one that has been made can seem unstable, most of all where that element is among its competing phases.", "r²SCAN can give a metal moments that are too large, or that the real one lacks, and can choose the wrong order."], "caution": "Some of these results are doubtful; see the notes after them.", "values": {"sites": {"Y": {"Vzz_1e21_V_per_m2": 1.58, "asymmetry": 0.46}, "Ti": {"Vzz_1e21_V_per_m2": -2.95, "asymmetry": 0.9, "isotope": "49Ti", "quadrupole_coupling_size_MHz": 17.6, "highest_NQR_line_MHz": 3.44}, "Co1": {"Vzz_1e21_V_per_m2": 4.63, "asymmetry": 0.39, "Vzz_axis": "along c (towards a neighbouring Ti)", "isotope": "59Co", "quadrupole_coupling_size_MHz": 47.0, "highest_NQR_line_MHz": 9.91}, "Co2": {"Vzz_1e21_V_per_m2": -3.39, "asymmetry": 0.81, "Vzz_axis": "along b", "isotope": "59Co", "quadrupole_coupling_size_MHz": 34.4, "highest_NQR_line_MHz": 6.85}, "Co3": {"Vzz_1e21_V_per_m2": -2.56, "asymmetry": 0.84, "Vzz_axis": "along b", "isotope": "59Co", "quadrupole_coupling_size_MHz": 26.0, "highest_NQR_line_MHz": 5.15}, "Co4": {"Vzz_1e21_V_per_m2": -4.42, "asymmetry": 0.46, "Vzz_axis": "along c", "isotope": "59Co", "quadrupole_coupling_size_MHz": 44.9, "highest_NQR_line_MHz": 9.41}, "Co5": {"Vzz_1e21_V_per_m2": 4.41, "asymmetry": 0.7, "Vzz_axis": "towards a neighbouring Co", "isotope": "59Co", "quadrupole_coupling_size_MHz": 44.8, "highest_NQR_line_MHz": 9.1}, "Co6": {"Vzz_1e21_V_per_m2": -6.3, "asymmetry": 0.74, "Vzz_axis": "at 22° to its shortest bond (to Co)", "isotope": "59Co", "quadrupole_coupling_size_MHz": 64.0, "highest_NQR_line_MHz": 12.9}}}, "structure": {"cell": {"a": 4.631, "b": 8.353, "c": 8.349}, "sites": [["Y", "2a", 0, 0, 0], ["Ti", "2a", 0, 0, 0.3751], ["Co", "2a", 0, 0, 0.6555], ["Co", "2b", 0, 0.5, 0.2743], ["Co", "2b", 0, 0.5, 0.7274], ["Co", "4d", 0, 0.2767, 0.5069], ["Co", "4d", 0, 0.3597, 0.0064], ["Co", "8e", 0.2478, 0.2456, 0.7534]], "relaxed_in": "r²SCAN", "starting_structure": "a calculated one from the Materials Project"}, "ground_state": {"method": "r²SCAN", "program": "dft", "energy_above_hull_meV_per_atom": 12, "magnetic_order": "ferrimagnetic"}, "notes_on_the_results": {"notes": ["By Löwdin's projections, Co1's d orbitals hold 7.82 electrons, and dxy + dx²−y² − (dxz + dyz)/2 − dz² is −0.03, with z along the axis of Vzz; Co4's d orbitals hold 7.77 electrons, and dxy + dx²−y² − (dxz + dyz)/2 − dz² is +0.04, with z along the axis of Vzz; Co6's d orbitals hold 7.74 electrons, and dxy + dx²−y² − (dxz + dyz)/2 − dz² is −0.09, with z along the axis of Vzz. These counts move charge from anions to cations, so they compare only between sites with like neighbours, and to about 0.03 electron. A positive imbalance makes Vzz more positive, but uneven p orbitals, which aren't counted, often outweigh it.", "At Y and Ti, a coarser mesh of k-points may change the gradient by up to a quarter, or by 0.04 × 10²¹ V/m² where it is small.", "Where the asymmetry is near 1, Vzz's sign and axis say little."]}, "run_times": {"this_property": ["r²SCAN single point with electric field gradients, 2 runs (13 atoms, spin-polarised): 56 s (540 k-points) and 2.0 min (1,215 k-points) on 16 vCPUs (AMD EPYC).", "r²SCAN single point (13 atoms, 540 k-points, spin-polarised): 88 s on 16 vCPUs (AMD EPYC).", "Together these used 70 vCPU-minutes."]}}